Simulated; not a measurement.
{"formula": "Ta2PtTe6", "space_group": "C2/m", "property": "one free layer's structure and bands, and the energy to peel it off the crystal", "method": {"name": "r²SCAN+rVV10", "program": "dft", "known_error": "In our tests its exfoliation energies lay within the wide scatter of measurements for three crystals and 35% under the one measurement for a fourth, and of gapless layers only graphene has been compared, whose work function it put 0.3 eV too low."}, "notes": ["The layer's values leave out spin–orbit coupling.", "The shortest contact between the crystal's layers is Te–Te.", "The layer was relaxed with about 14 Å of vacuum between its images, keeping its symmetry, and wasn't tested for distortions or unstable vibrations. Its cell is converged to about 0.3% by its stress, with any steps made between relaxations in fixed cells.", "The space group and the ground state are the bulk crystal's, as are the sizes of the errors in the later notes, though their warnings about the method hold for the layer too."], "caution": "Some of these results are doubtful; see the notes after them.", "values": {"exfoliation_energy_meV_per_Å2": 22.7, "exfoliation_energy_meV_per_atom": 92, "layer_band_gap_eV": 0.0, "layer_states_at_fermi_level_per_eV_per_atom": 0.2, "layer_band_overlap_eV": 0.63, "layer_work_function_eV": 4.75, "layer_magnetic_order": "none", "layer_thickness_between_outermost_nuclei_Å": 4.21, "layer_strain_when_freed_percent": {"least": -0.7, "greatest": -0.1}, "layer_spacing_in_the_crystal_Å": 6.76, "shortest_contact_between_layers_Å": 3.79}, "structure": {"free_layer": {"layer_group_in_its_standard_setting": "c2/m11", "cell": {"a": 3.584, "b": 10.279, "gamma": 100.04}, "columns": ["element", "x", "y", "height_Å"], "atoms": [["Pt", 0.0, 0.0, 0.0], ["Ta", 0.3542, 0.7083, -0.445], ["Ta", 0.6458, 0.2917, 0.445], ["Te", 0.923, 0.8459, -2.107], ["Te", 0.1043, 0.2085, -1.55], ["Te", 0.7578, 0.5157, -1.453], ["Te", 0.2422, 0.4843, 1.453], ["Te", 0.8957, 0.7915, 1.55], ["Te", 0.077, 0.1541, 2.107]], "relaxed_in": "r²SCAN+rVV10"}, "bulk_crystal": {"cell": {"a": 13.714, "b": 3.589, "c": 11.301, "beta": 117.19}, "sites": [["Pt", "2a", 0, 0, 0], ["Ta", "4i", 0.3261, 0, 0.7137], ["Te", "4i", 0.0009, 0, 0.2333], ["Te", "4i", 0.2146, 0, 0.1233], ["Te", "4i", 0.3375, 0, 0.4595]], "relaxed_in": "r²SCAN+rVV10", "starting_structure": "a calculated one from the Open Quantum Materials Database"}}, "ground_state": {"method": "r²SCAN+rVV10", "program": "dft", "energy_above_hull_meV_per_atom": 47, "magnetic_order": "none"}, "notes_on_the_results": {"notes": ["The layer's bands overlap only slightly, and the method makes gaps too narrow, so the real layer may have one."]}, "run_times": {"this_property": ["r²SCAN+rVV10 single point, 15 runs (9 atoms): from 10 s (96 k-points, cell with vacuum) to 98 s (960 k-points) on 16 vCPUs, summing to 9.4 min.", "r²SCAN+rVV10 relaxation in a fixed cell, 4 runs (9 atoms, 96 k-points, cell with vacuum, 5 steps): 15 to 35 s each on 16 vCPUs, summing to 1.7 min.", "r²SCAN+rVV10 single point with band energies, 2 runs (9 atoms, 96 k-points, cell with vacuum): 12 s (bands at 26 k-points) and 39 s (bands at 96 k-points) on 16 vCPUs.", "Together these used 3.2 vCPU-hours."]}}